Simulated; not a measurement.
{"formula": "PbAcInCl6", "space_group": "P4_2nm", "property": "Bader charges", "method": {"name": "r²SCAN+rVV10, with Bader's analysis of the density", "program": "our DFT code", "known_error": "In our tests on over 100 crystals, our DFT code's and VASP's mean charges of an element differed by 0.01 e in the median, and by about 0.3 e at most, in perchlorates, where our DFT code's match a calculation with all the electrons."}, "notes": ["A Bader charge is not an oxidation state: in a salt it's usually smaller, and in an alloy it also counts how the atoms share the space.", "Our own script averages the atoms' charges, and gives any maximum of the density on a bond between two like atoms of a non-metal or metalloid to those atoms.", "The values leave out spin–orbit coupling.", "The remaining notes are on the crystal's structure and ground state.", "Without spin–orbit coupling, the gap in r²SCAN+rVV10 of a halide of Tl or Pb is typically about 10% too narrow.", "With spin–orbit coupling a gap in r²SCAN+rVV10 is usually too narrow, so it needn't be nearer the real one than the gap without."], "structure": {"cell": {"a": 6.868, "c": 13.624}, "sites": [["Pb", "2a", 0, 0, 0], ["In", "2a", 0, 0, 0.3339], ["Ac", "2a", 0, 0, 0.6673], ["Cl", "4c", 0.1852, 0.1852, 0.834], ["Cl", "4c", 0.2038, 0.2038, 0.513], ["Cl", "4c", 0.204, 0.204, 0.1553]], "relaxed_in": "r²SCAN+rVV10", "starting_structure": "a calculated one from the Alexandria database"}, "values": {"mean_charges_e": {"Pb": 1.37, "In": 0.83, "Ac": 2.27, "Cl": -0.74}, "mean_basin_volumes_Å3": {"Pb": 24.6, "In": 30.9, "Ac": 25.1, "Cl": 37.0}}, "ground_state": {"method": "r²SCAN+rVV10", "program": "our DFT code", "energy_above_hull_meV_per_atom": 141, "magnetic_order": "none"}, "notes_on_the_results": {"notes": ["The basins leave out 6% of the cell, where the density is under 0.001 electrons per bohr³."]}, "run_times": {"this_property": ["Our DFT code, r²SCAN+rVV10 single point with Bader charges (18 atoms, 64 k-points): 87 s on 4 vCPUs (Intel Xeon)."]}}